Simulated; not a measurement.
{"material": "amorphous Si₅₁B₃₆Al₁₃ oxide", "nominal_atomic_percent": {"Al": 4.72, "B": 13.07, "O": 63.7, "Si": 18.51}, "how_its_cells_were_made": "The learned potential PET-MAD-S 1.6 cooled 6 melts of about 101 atoms (starting temperature 3800 to 4500 K) at 100 to 120 K/ps, with its pressure corrected to DFT's, to 45% of their starting temperature, and then to 300 K in a few ps. VASP, in r²SCAN+rVV10 without spin, then relaxed each glass's atoms and volume at 0 K. Springs kept the hot anions from pairing. So fast a quench leaves more disorder than a real glass has, and the composition may really crystallise or unmix.", "cell": "Number 2 of 6. One cell's values scatter about the glass's.", "atoms_in_the_cell": {"Al": 5, "B": 13, "O": 65, "Si": 19}, "structure": {"method": "A learned potential's quench, last relaxed in r²SCAN+rVV10 by our DFT code.", "cubic_cell_side_angstrom": 11.287, "positions_angstrom": {"Al": [[1.57, 1.92, 10.67], [10.31, 9.98, 8.65], [4.79, 0.32, 7.61], [0.81, 10.02, 10.6], [0.97, 11.16, 4.55]], "B": [[5.94, 3.86, 10.58], [3.05, 0.04, 9.37], [0.67, 5.55, 8.38], [4.14, 0.73, 2.11], [4.62, 5.77, 2.85], [11.17, 4.81, 3.54], [7.34, 9.82, 0.98], [2.73, 7.48, 2.94], [2.8, 8.09, 0.36], [1.69, 1.23, 2.11], [0.65, 5.22, 10.76], [6.47, 0.92, 1.11], [4.22, 2.1, 10.11]], "O": [[1.06, 5.06, 7.21], [1.22, 5.02, 9.53], [2.42, 7.96, 4.15], [3.36, 6.33, 2.69], [4.57, 8.48, 5.47], [8.07, 9.14, 0.05], [6.26, 11.06, 8.37], [9.17, 8.02, 3.55], [0.03, 3.6, 2.91], [0.58, 10.06, 7.88], [0.62, 9.75, 3.58], [6.99, 8.61, 4.69], [8.89, 7.07, 9.96], [8.69, 9.73, 8.34], [8.68, 6.82, 1.26], [7.78, 10.88, 6.26], [7.19, 9.28, 2.23], [10.91, 8.76, 9.9], [4.35, 2.11, 4.75], [2.32, 3.29, 5.79], [6.46, 7.15, 11.06], [4.19, 0.74, 9.64], [3.83, 7.23, 0.18], [10.4, 5.75, 2.95], [9.65, 3.26, 0.85], [5.03, 5.21, 3.99], [1.32, 1.09, 3.34], [11.18, 6.32, 11.02], [6.06, 6.45, 6.05], [3.08, 2.68, 10.47], [4.97, 11.1, 5.94], [8.67, 10.61, 3.91], [0.83, 1.9, 1.11], [0.54, 5.03, 4.7], [7.28, 3.95, 10.94], [11.01, 8.0, 1.76], [2.3, 8.4, 6.83], [10.99, 3.04, 6.18], [4.0, 1.88, 7.4], [10.61, 11.2, 9.91], [5.45, 5.81, 1.77], [0.82, 4.29, 0.46], [5.2, 1.3, 1.46], [9.92, 1.29, 7.79], [10.99, 0.41, 5.57], [0.17, 2.36, 9.76], [6.57, 8.71, 7.27], [6.61, 0.87, 4.19], [2.91, 0.96, 1.52], [6.7, 10.95, 0.65], [7.49, 1.82, 1.13], [11.01, 6.54, 8.43], [3.17, 10.59, 8.19], [2.18, 8.82, 10.75], [5.48, 2.64, 10.16], [2.28, 8.27, 1.81], [3.41, 6.2, 5.85], [4.28, 0.02, 3.27], [8.84, 1.94, 10.08], [4.82, 4.1, 6.38], [0.64, 10.34, 1.01], [5.11, 4.95, 10.64], [2.17, 10.77, 5.75], [1.92, 0.17, 10.12], [8.84, 1.74, 5.32]], "Si": [[7.99, 0.42, 4.92], [10.49, 7.19, 9.83], [3.84, 2.82, 6.12], [4.85, 5.48, 5.59], [0.93, 4.06, 5.96], [5.18, 6.3, 0.25], [10.21, 1.43, 9.38], [11.18, 3.3, 1.34], [7.32, 10.13, 7.62], [8.02, 9.15, 3.61], [3.14, 7.77, 5.61], [6.08, 8.08, 5.9], [0.71, 9.22, 2.12], [1.97, 9.97, 7.1], [10.22, 1.62, 6.21], [8.01, 7.52, 11.24], [5.04, 0.65, 4.59], [8.3, 2.74, 0.09], [9.8, 7.13, 2.38]]}}, "density": {"method": "The volume that VASP's r²SCAN+rVV10 gave after the learned potential's quench.", "known_error": "It was 4% from the measured density (root mean square) in 45 oxide glasses and dense films.", "g_per_cm3": 2.14}, "thermal_conductivity": {"method": "Calculated by the harmonic theory of Allen and Feldman, in r²SCAN+rVV10 without spin, by our plane-wave PAW DFT code. That relaxed the cell's atoms again at its volume, to 0.003 eV/Å, and found its force constants by perturbation theory, at 500 eV and Γ. They were interpolated to 4×4×4 wavevectors, with the long-ranged forces of the Born charges. A mode's diffusivity sums its couplings to the others by the heat flux, and we gave that sum's delta function a Gaussian's standard deviation of 1.6 meV, which is four spacings of the lower half of the modes. The modes have Bose–Einstein statistics, and the structure is frozen at every temperature. Anharmonicity, the long free paths of sound waves, any electrons' heat and a film's interfaces are left out.", "known_error": "It usually reads low, and it failed its check on films. For about 55 bulk oxide glasses at room temperature, it gave a median 0.8 of the measured value, and 0.65 to 1.1 for eight in ten. About a quarter of those were measured as diffusivities, which we multiplied by our own heat capacities. For 19 oxide and nitride films the median was 0.8 too, but that range was 0.5 to 1.6, and it predicted the changes between one laboratory's films no better than assuming none. In–Zn and In–Ga–Zn oxides read 0.45 to 0.75, and no oxide of Hf or Zr could be checked. Other temperatures are nearly unchecked, and the cold values can be much lower still, as Si₃N₄'s was at 100 K.", "at_300_k_w_per_m_k": 0.777, "along_x_y_and_z_at_300_k_w_per_m_k": [0.908, 0.703, 0.718], "by_temperature_w_per_m_k": {"100 K": 0.374, "150 K": 0.523, "200 K": 0.632, "250 K": 0.714, "300 K": 0.777, "400 K": 0.865, "500 K": 0.922, "600 K": 0.96}}, "dielectric_response": {"method": "Perturbation theory in r²SCAN+rVV10 by our DFT code, on a shifted 2×2×2 mesh, with the ions' part from the harmonic modes at Γ. One soft mode can dominate that part in a cell.", "known_error": "These weren't themselves checked against measurements. In 356 oxide cells both constants were a median 2% above those of a method in VASP, whose static constant erred by about 25% against measured oxides. That one was 1.6 to 1.8 times too high for five of nine films with much La or Zr, and only 0.4 to 0.6 of the four highest measured constants, those of Nb₂O₅, SrTa₂O₆, LaLuO₃ and a bismuth borate.", "electronic_dielectric_constant": 2.17, "static_dielectric_constant": 4.03, "mean_born_charges_e": {"Al": 2.75, "B": 2.22, "O": -1.59, "Si": 3.2}}, "run_times": ["r²SCAN+rVV10 relaxation, perturbation theory with a field and Allen–Feldman sums in our DFT code (102 atoms): 429 s on 16 vCPUs (AMD EPYC)."]}